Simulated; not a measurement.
{"subject": "A step of wet etching: the Si–N bond of Si(CH₃)(NH₂)₂–NHSiH₃, attacked in water by water, helped by H₃PO₄, with 3 further water molecules", "context": "The cluster is a free molecule that stands for one site of SiCN, with no lattice to hold it. The etchant is met in hot phosphoric acid. Clusters and etchants are crossed systematically, so this needn't be a workable etch, and one step's rate isn't a film's etch rate.", "cluster_smiles": "C[Si:1](N)(N)[NH:2][SiH3]", "etchant_smiles": "[OH2:3].OP(O)(O)=O", "numbered_atoms": "1 is the centre, 2 leaves it, and 3 or an atom like it attacks. Protons on N, O, S and halogens are free to move, so the names are of the starting forms.", "total_charge": 0, "method": {"search": "A learned potential (OrbMol-v2), with a correction for the solvent that we fitted to DFT, searched at random for the complexes, intermediates and saddles, with protons passing directly or by way of the other molecules. It kept only paths on which the named etchant breaks the named bond, though a water may bind the centre too, and which leave the cluster's other bonds whole. So an attack by another of the molecules, on another bond or on a capping group may be faster. Most of that search ran on a quicker network that we taught to copy the potential, which then refined the lowest. All structures are closed shells, so no path by way of radicals, or of the solid's own electrons and holes, was searched.", "structures_and_vibrations": "B3LYP-D4 in PySCF, in a C-PCM continuum of water with SMD's radii (but at least 2 Å for metals), then converged the lowest candidates, followed each saddle downhill to both its ends by relaxations in short steps, and gave the vibrations, by differences of its forces. Its basis is def2-SVP on H to F, and def2-TZVP on heavier atoms without the main groups' f functions, with diffuse functions on N, chalcogens and halogens. Every structure, vibration and energy here is from DFT or beyond. ", "energies": "Final energies are single points by PySCF, in the def2-TZVPD basis with density fitting, in SMD's continuum of water at 25 °C, with SMD18's radii for Br and I and at least 2 Å for each metal. Elements past Kr have def2's scalar-relativistic core potentials, and there is no other relativity, no spin–orbit coupling and no counterpoise correction. The second continuum is C-PCM, with 1.2 times the van der Waals radii (1.32 Å for H, and at least 2.4 Å for metals) and no surface tensions. The values in a vacuum are on the same structures. There most ions with two or more negative charges don't bind their last electrons, which only the basis holds in. CCSD(T) is a composite estimate of its basis limit in a vacuum, with ωB97M-V's solvation energy added: Hartree–Fock in quadruple zeta, MP2's correlation extrapolated from triple and quadruple zeta (both by PySCF), and Psi4's DLPNO-CCSD(T) less its local MP2 in triple zeta, with its normal cut-offs, but for a tight one on pairs and looser ones on triples. The bases are jun-cc-pV(n+d)Z for H, B to F and Al to Cl, cc-pwCVnZ for the d block, and aug-cc-pwCVnZ less its highest diffuse shell for the heavier p block, with core potentials from Cu on. The d block's outer cores and the heavier p block's d shells are correlated, and other cores are frozen. On 14 small reactions of ours, the local approximation was 0.014 eV (0.6% of their mean size) from canonical CCSD(T) on average, and at most 0.04 eV (3%), and bound every complex a little too weakly.", "charges_and_bond_orders": "Charges, Wiberg's bond orders (both in intrinsic atomic orbitals) and frontier levels are ωB97M-V's in SMD. Atoms are numbered by their lines in that point's own structure, and angles are in degrees.", "free_energies": "A free energy adds to each method's energy the zero-point and thermal terms of a rigid rotor and harmonic oscillator, with Grimme's free-rotor entropy for soft modes, at 1 mol/L. Each state is the lowest arrangement that was found for it, with no symmetry number or entropy of conformers, so values are for one bond. Changes of conformer and of hydrogen bonds, the moves of protons away from an intermediate's centre or within the reactants' and products' complexes, and a metal's uptake of water are all taken to be fast.", "barriers_and_rates": "The barrier is the largest rise in free energy along the path, from the separate reactants, their complex, or any intermediate that is reached before that rise's top. B3LYP-D4, with estimated thermal terms, judges which minima off the path are so reached. But where such a minimum seemed deep enough to raise the barrier, and its way in lay within about 30 kJ/mol of that top, ωB97M-V at 25 °C settles it for all methods. Every method's barrier is along the path that is lowest by ωB97M-V, which needn't be its own lowest. Rates are Eyring's, with no tunnelling or recrossing. The continuum is that of pure water at 25 °C at every temperature, which is a rough stand-in for a hot or concentrated bath, and its own entropy is counted in the energy. Bringing molecules together costs a gas's entropy here, so a barrier from the separate reactants probably grows too fast with temperature, by roughly 15 kJ/mol in 100 K, and these rates give no reliable activation energy."}, "known_errors": "These calculations missed their check against measurements, in every method. On 31 measured rates of molecules in water, ωB97M-V's barriers are 13 kJ/mol (17%) off on average, which is over a hundredfold in rate. It orders 49 of 53 clearly different pairs of molecules' rates rightly, but its differences are about as far off as the measured ones are large. Against 19 etch rates of Si, Ge and their compounds, each taken as one site's barrier, it's 27 kJ/mol (30%) off, and orders only 16 of 21 clear pairs rightly, so it doesn't predict selectivities. Its 22 activation energies are 30 kJ/mol (51%) too low on average. No molecule tested an oxidation, fluoride's attack on Si, or any bond of Si or Ge but Si–O, and nothing tested HfO₂, ZrO₂, a low-k film or any III–V compound but AlN. For Si–N bonds, ωB97M-V's barriers are 38 kJ/mol (40%) too low on average against six etch rates of silicon nitride, and they wrongly make it faster than silica in dilute HF. Water's own path also runs in such a bath, so a barrier above water's doesn't mean that this etchant slows the step. In our own tests, three new searches in place of the one, with an earlier and less thorough way of following them up, moved 102 barriers by 4 kJ/mol (6%) on average, 13 of them by over 10, and by at most 26. Converging and vibrating the structures again in a triple-zeta basis on every atom moved 21 smaller cases' barriers by 1.2 kJ/mol (1.4%) on average, and by at most 4. The forces leave out the grid's response. Adding it, on a finer grid, moved 34 structures' free energies by 0.3 kJ/mol on average (0.4% of a typical barrier), and by at most 3.", "separate_reactants": {"about": "The zero of every level is the cluster alone at 1 mol/L, and the etchant together with its waters at 1 mol/L, each in the continuum.", "cluster": {"centre": "Si2", "centre's_charge": 1.68, "centre's_neighbours": [{"atoms": "Si2–N5", "group": "NH(Si), which leaves", "length_ang": 1.739, "bond_order": 0.75, "charge": -1.2, "hydrogen_bonds_accepted": 0}, {"atoms": "Si2–C1", "group": "CH₃", "length_ang": 1.864, "bond_order": 0.79, "charge": -0.93, "angle_from_the_leaving_atom": 107}, {"atoms": "Si2–N3", "group": "NH₂", "length_ang": 1.724, "bond_order": 0.81, "charge": -1.04, "hydrogen_bonds_accepted": 0, "angle_from_the_leaving_atom": 103}, {"atoms": "Si2–N4", "group": "NH₂", "length_ang": 1.727, "bond_order": 0.82, "charge": -1.05, "hydrogen_bonds_accepted": 0, "angle_from_the_leaving_atom": 118}], "highest_filled_eV": -9.227, "lowest_empty_eV": 0.889}, "etchant_with_its_waters": {"molecules": "H₃PO₄ + 4 H₂O", "highest_filled_eV": -11.133}}, "mechanism": "associative: the centre takes a new group, and the bond breaks afterwards", "lowest_path_found": [{"point": "the reactants' complex", "molecules": "Si₂CH₁₂N₃⁺ + H₂PO₄⁻ + 4 H₂O", "free_energy_at_25_C_kJ_per_mol": {"ωB97M-V": -13.8, "PBE0-D3(BJ)": -27.6, "r²SCAN-D4": -22.1, "LC-ωPBE-D3(BJ)": -22.6, "ωB97M-V in C-PCM": -5.6}, "energy_without_thermal_terms_by_ωB97M-V_kJ_per_mol": -83.2, "centre": "Si2", "centre's_charge": 1.71, "centre's_neighbours": [{"atoms": "Si2–N5", "group": "NH(Si), which leaves", "length_ang": 1.704, "bond_order": 0.86, "charge": -1.18, "hydrogen_bonds_accepted": 0}, {"atoms": "Si2–C1", "group": "CH₃", "length_ang": 1.843, "bond_order": 0.85, "charge": -0.92, "angle_from_the_leaving_atom": 112}, {"atoms": "Si2–N3", "group": "NH₃", "length_ang": 1.835, "bond_order": 0.58, "charge": -0.81, "hydrogen_bonds_accepted": 0, "angle_from_the_leaving_atom": 110}, {"atoms": "Si2–N4", "group": "NH₂", "length_ang": 1.726, "bond_order": 0.81, "charge": -1.0, "hydrogen_bonds_accepted": 1, "angle_from_the_leaving_atom": 108}]}, {"point": "saddle 1", "what": "Between the two ends of its descents, Si2–O15 forms.", "unstable_mode_per_cm": "75i", "that_mode_mostly_changes": ["Si2–O15"], "free_energy_at_25_C_kJ_per_mol": {"ωB97M-V": 19.4, "PBE0-D3(BJ)": 15.5, "r²SCAN-D4": 15.2, "LC-ωPBE-D3(BJ)": 12.9, "ωB97M-V in C-PCM": 37.8}, "energy_without_thermal_terms_by_ωB97M-V_kJ_per_mol": -55.8, "centre": "Si2", "centre's_charge": 1.69, "centre's_neighbours": [{"atoms": "Si2–N5", "group": "NH(Si), which leaves", "length_ang": 1.733, "bond_order": 0.8, "charge": -1.15, "hydrogen_bonds_accepted": 1}, {"atoms": "Si2–C1", "group": "CH₃", "length_ang": 1.842, "bond_order": 0.85, "charge": -0.91, "angle_from_the_leaving_atom": 116}, {"atoms": "Si2–N3", "group": "NH₃", "length_ang": 1.854, "bond_order": 0.59, "charge": -0.78, "hydrogen_bonds_accepted": 0, "angle_from_the_leaving_atom": 100}, {"atoms": "Si2–N4", "group": "NH₂", "length_ang": 1.737, "bond_order": 0.79, "charge": -0.98, "hydrogen_bonds_accepted": 1, "angle_from_the_leaving_atom": 117}, {"atoms": "Si2–O15", "group": "OH₂", "length_ang": 2.734, "bond_order": 0.07, "charge": -0.77, "hydrogen_bonds_accepted": 0, "angle_from_the_leaving_atom": 73}]}, {"point": "intermediate 1", "what": "an adduct", "molecules": "Si₂CH₁₄N₃O⁺ + H₂PO₄⁻ + 3 H₂O", "free_energy_at_25_C_kJ_per_mol": {"ωB97M-V": -6.2, "PBE0-D3(BJ)": -13.4, "r²SCAN-D4": -15.3, "LC-ωPBE-D3(BJ)": -16.4, "ωB97M-V in C-PCM": 9.8}, "energy_without_thermal_terms_by_ωB97M-V_kJ_per_mol": -90.6, "centre": "Si2", "centre's_charge": 1.64, "centre's_neighbours": [{"atoms": "Si2–N5", "group": "NH(Si), which leaves", "length_ang": 1.763, "bond_order": 0.75, "charge": -1.15, "hydrogen_bonds_accepted": 1}, {"atoms": "Si2–C1", "group": "CH₃", "length_ang": 1.863, "bond_order": 0.82, "charge": -0.91, "angle_from_the_leaving_atom": 119}, {"atoms": "Si2–N3", "group": "NH₃", "length_ang": 1.97, "bond_order": 0.46, "charge": -0.77, "hydrogen_bonds_accepted": 0, "angle_from_the_leaving_atom": 90}, {"atoms": "Si2–N4", "group": "NH₂", "length_ang": 1.763, "bond_order": 0.76, "charge": -0.96, "hydrogen_bonds_accepted": 1, "angle_from_the_leaving_atom": 122}, {"atoms": "Si2–O15", "group": "OH₂", "length_ang": 1.936, "bond_order": 0.38, "charge": -0.71, "hydrogen_bonds_accepted": 0, "angle_from_the_leaving_atom": 85}]}, {"point": "saddle 2", "what": "Between the two ends of its descents, H27 moves from O7 to O11 and H30 moves from O10 to N4.", "unstable_mode_per_cm": "955i", "that_mode_mostly_changes": ["N4–H30", "O10–H30"], "free_energy_at_25_C_kJ_per_mol": {"ωB97M-V": 2.2, "PBE0-D3(BJ)": -10.2, "r²SCAN-D4": -12.5, "LC-ωPBE-D3(BJ)": -12.7, "ωB97M-V in C-PCM": 22.5}, "energy_without_thermal_terms_by_ωB97M-V_kJ_per_mol": -68.7, "centre": "Si2", "centre's_charge": 1.65, "centre's_neighbours": [{"atoms": "Si2–N5", "group": "NH(Si), which leaves", "length_ang": 1.748, "bond_order": 0.78, "charge": -1.15, "hydrogen_bonds_accepted": 1}, {"atoms": "Si2–C1", "group": "CH₃", "length_ang": 1.86, "bond_order": 0.84, "charge": -0.9, "angle_from_the_leaving_atom": 122}, {"atoms": "Si2–N3", "group": "NH₃", "length_ang": 1.999, "bond_order": 0.44, "charge": -0.77, "hydrogen_bonds_accepted": 0, "angle_from_the_leaving_atom": 90}, {"atoms": "Si2–N4", "group": "NH₂", "length_ang": 1.804, "bond_order": 0.67, "charge": -0.88, "hydrogen_bonds_accepted": 1, "angle_from_the_leaving_atom": 120}, {"atoms": "Si2–O7", "group": "OH₂", "length_ang": 1.88, "bond_order": 0.43, "charge": -0.72, "hydrogen_bonds_accepted": 0, "angle_from_the_leaving_atom": 87}], "other_changing_bonds": [{"atoms": "N4–H30", "length_ang": 1.293, "bond_order": 0.42}, {"atoms": "O7–H27", "length_ang": 1.04, "bond_order": 0.62}, {"atoms": "O10–H30", "length_ang": 1.215, "bond_order": 0.42}, {"atoms": "O11–H27", "length_ang": 1.488, "bond_order": 0.21}], "other_imaginary_modes_counted_as_real_per_cm": ["64i"]}, {"point": "intermediate 2", "what": "an adduct", "molecules": "Si₂CH₁₄N₃O⁺ + H₂PO₄⁻ + 3 H₂O", "free_energy_at_25_C_kJ_per_mol": {"ωB97M-V": -52.9, "PBE0-D3(BJ)": -58.0, "r²SCAN-D4": -60.2, "LC-ωPBE-D3(BJ)": -62.5, "ωB97M-V in C-PCM": -33.1}, "energy_without_thermal_terms_by_ωB97M-V_kJ_per_mol": -134.1, "centre": "Si2", "centre's_charge": 1.67, "centre's_neighbours": [{"atoms": "Si2–N5", "group": "NH(Si), which leaves", "length_ang": 1.758, "bond_order": 0.75, "charge": -1.16, "hydrogen_bonds_accepted": 1}, {"atoms": "Si2–C1", "group": "CH₃", "length_ang": 1.868, "bond_order": 0.81, "charge": -0.91, "angle_from_the_leaving_atom": 121}, {"atoms": "Si2–N3", "group": "NH₃", "length_ang": 2.004, "bond_order": 0.43, "charge": -0.76, "hydrogen_bonds_accepted": 0, "angle_from_the_leaving_atom": 90}, {"atoms": "Si2–N4", "group": "NH₃", "length_ang": 1.993, "bond_order": 0.44, "charge": -0.77, "hydrogen_bonds_accepted": 0, "angle_from_the_leaving_atom": 91}, {"atoms": "Si2–O13", "group": "OH", "length_ang": 1.671, "bond_order": 0.73, "charge": -0.88, "hydrogen_bonds_accepted": 1, "angle_from_the_leaving_atom": 118}], "imaginary_modes_counted_as_real_per_cm": ["74i", "15i"]}, {"point": "saddle 3", "what": "Between the two ends of its descents, H32 moves from O11 to N5.", "unstable_mode_per_cm": "820i", "that_mode_mostly_changes": ["O11–H32", "N5–H32"], "free_energy_at_25_C_kJ_per_mol": {"ωB97M-V": -14.7, "PBE0-D3(BJ)": -25.7, "r²SCAN-D4": -30.9, "LC-ωPBE-D3(BJ)": -26.8, "ωB97M-V in C-PCM": 5.2}, "energy_without_thermal_terms_by_ωB97M-V_kJ_per_mol": -94.7, "centre": "Si2", "centre's_charge": 1.68, "centre's_neighbours": [{"atoms": "Si2–N5", "group": "NH₂(Si), which leaves", "length_ang": 1.825, "bond_order": 0.62, "charge": -1.03, "hydrogen_bonds_accepted": 0}, {"atoms": "Si2–C1", "group": "CH₃", "length_ang": 1.858, "bond_order": 0.85, "charge": -0.9, "angle_from_the_leaving_atom": 119}, {"atoms": "Si2–N3", "group": "NH₃", "length_ang": 2.015, "bond_order": 0.43, "charge": -0.77, "hydrogen_bonds_accepted": 0, "angle_from_the_leaving_atom": 87}, {"atoms": "Si2–N4", "group": "NH₃", "length_ang": 1.99, "bond_order": 0.44, "charge": -0.77, "hydrogen_bonds_accepted": 0, "angle_from_the_leaving_atom": 90}, {"atoms": "Si2–O15", "group": "OH", "length_ang": 1.643, "bond_order": 0.8, "charge": -0.93, "hydrogen_bonds_accepted": 0, "angle_from_the_leaving_atom": 118}], "other_changing_bonds": [{"atoms": "N5–H32", "length_ang": 1.24, "bond_order": 0.47}, {"atoms": "O11–H32", "length_ang": 1.275, "bond_order": 0.36}]}, {"point": "intermediate 3", "what": "an adduct", "molecules": "Si₂CH₁₅N₃O²⁺ + HPO₄²⁻ + 3 H₂O", "free_energy_at_25_C_kJ_per_mol": {"ωB97M-V": -21.6, "PBE0-D3(BJ)": -31.7, "r²SCAN-D4": -35.0, "LC-ωPBE-D3(BJ)": -34.7, "ωB97M-V in C-PCM": 3.1}, "energy_without_thermal_terms_by_ωB97M-V_kJ_per_mol": -109.8, "centre": "Si2", "centre's_charge": 1.69, "centre's_neighbours": [{"atoms": "Si2–N5", "group": "NH₂(Si), which leaves", "length_ang": 2.023, "bond_order": 0.42, "charge": -0.94, "hydrogen_bonds_accepted": 0}, {"atoms": "Si2–C1", "group": "CH₃", "length_ang": 1.855, "bond_order": 0.86, "charge": -0.9, "angle_from_the_leaving_atom": 95}, {"atoms": "Si2–N3", "group": "NH₃", "length_ang": 1.856, "bond_order": 0.58, "charge": -0.79, "hydrogen_bonds_accepted": 0, "angle_from_the_leaving_atom": 86}, {"atoms": "Si2–N4", "group": "NH₃", "length_ang": 1.969, "bond_order": 0.46, "charge": -0.77, "hydrogen_bonds_accepted": 0, "angle_from_the_leaving_atom": 172}, {"atoms": "Si2–O7", "group": "OH", "length_ang": 1.635, "bond_order": 0.81, "charge": -0.93, "hydrogen_bonds_accepted": 0, "angle_from_the_leaving_atom": 90}]}, {"point": "saddle 4", "what": "Between the two ends of its descents, Si2–N5 breaks.", "unstable_mode_per_cm": "52i", "that_mode_mostly_changes": ["Si2–N5"], "free_energy_at_25_C_kJ_per_mol": {"ωB97M-V": -8.0, "PBE0-D3(BJ)": -17.7, "r²SCAN-D4": -23.2, "LC-ωPBE-D3(BJ)": -16.9, "ωB97M-V in C-PCM": 13.4}, "energy_without_thermal_terms_by_ωB97M-V_kJ_per_mol": -85.3, "centre": "Si2", "centre's_charge": 1.75, "centre's_neighbours": [{"atoms": "Si2–N5", "group": "NH₂(Si), which leaves", "length_ang": 2.835, "bond_order": 0.1, "charge": -1.02, "hydrogen_bonds_accepted": 0}, {"atoms": "Si2–C1", "group": "CH₃", "length_ang": 1.831, "bond_order": 0.89, "charge": -0.91, "angle_from_the_leaving_atom": 87}, {"atoms": "Si2–N3", "group": "NH₃", "length_ang": 1.823, "bond_order": 0.61, "charge": -0.81, "hydrogen_bonds_accepted": 0, "angle_from_the_leaving_atom": 74}, {"atoms": "Si2–N4", "group": "NH₃", "length_ang": 1.861, "bond_order": 0.56, "charge": -0.79, "hydrogen_bonds_accepted": 0, "angle_from_the_leaving_atom": 168}, {"atoms": "Si2–O7", "group": "OH", "length_ang": 1.594, "bond_order": 0.92, "charge": -0.93, "hydrogen_bonds_accepted": 0, "angle_from_the_leaving_atom": 79}]}, {"point": "the products' complex", "molecules": "SiCH₁₁N₂O₂⁺ + H₂PO₄⁻ + SiH₅N + 2 H₂O", "free_energy_at_25_C_kJ_per_mol": {"ωB97M-V": -80.8, "PBE0-D3(BJ)": -79.3, "r²SCAN-D4": -86.4, "LC-ωPBE-D3(BJ)": -85.5, "ωB97M-V in C-PCM": -69.7}, "energy_without_thermal_terms_by_ωB97M-V_kJ_per_mol": -158.8, "centre": "Si2", "centre's_charge": 1.73, "centre's_neighbours": [{"atoms": "Si2–N5", "group": "NH₂(Si), which leaves", "length_ang": 3.93, "bond_order": 0, "charge": -1.02, "hydrogen_bonds_accepted": 1}, {"atoms": "Si2–C1", "group": "CH₃", "length_ang": 1.871, "bond_order": 0.79, "charge": -0.92}, {"atoms": "Si2–N3", "group": "NH₃", "length_ang": 2.028, "bond_order": 0.4, "charge": -0.76, "hydrogen_bonds_accepted": 0}, {"atoms": "Si2–N4", "group": "NH₃", "length_ang": 1.944, "bond_order": 0.47, "charge": -0.77, "hydrogen_bonds_accepted": 0}, {"atoms": "Si2–O7", "group": "OH", "length_ang": 1.657, "bond_order": 0.76, "charge": -0.93, "hydrogen_bonds_accepted": 0}, {"atoms": "Si2–O15", "group": "OH", "length_ang": 1.673, "bond_order": 0.7, "charge": -0.87, "hydrogen_bonds_accepted": 1}], "imaginary_modes_counted_as_real_per_cm": ["34i"]}], "another_path": {"mechanism": "associative: the centre takes a new group, and the bond breaks afterwards", "points": ["the reactants' complex", {"point": "saddle 5", "what": "Between the two ends of its descents, Si2–O15 forms and H36 moves from O15 to O11.", "unstable_mode_per_cm": "70i", "that_mode_mostly_changes": ["Si2–O15"], "free_energy_at_25_C_kJ_per_mol": {"ωB97M-V": 28.8, "PBE0-D3(BJ)": 22.7, "r²SCAN-D4": 21.3, "LC-ωPBE-D3(BJ)": 18.1, "ωB97M-V in C-PCM": 57.3}, "energy_without_thermal_terms_by_ωB97M-V_kJ_per_mol": -47.7, "centre": "Si2", "centre's_charge": 1.7, "centre's_neighbours": [{"atoms": "Si2–N5", "group": "NH(Si), which leaves", "length_ang": 1.688, "bond_order": 0.9, "charge": -1.16, "hydrogen_bonds_accepted": 0}, {"atoms": "Si2–C1", "group": "CH₃", "length_ang": 1.829, "bond_order": 0.9, "charge": -0.9, "angle_from_the_leaving_atom": 120}, {"atoms": "Si2–N3", "group": "NH₃", "length_ang": 1.849, "bond_order": 0.59, "charge": -0.78, "hydrogen_bonds_accepted": 0, "angle_from_the_leaving_atom": 101}, {"atoms": "Si2–N4", "group": "NH₃", "length_ang": 1.818, "bond_order": 0.62, "charge": -0.8, "hydrogen_bonds_accepted": 0, "angle_from_the_leaving_atom": 116}, {"atoms": "Si2–O15", "group": "OH₂", "length_ang": 2.747, "bond_order": 0.08, "charge": -0.79, "hydrogen_bonds_accepted": 0, "angle_from_the_leaving_atom": 76}]}, "intermediate 2", "saddle 3", "intermediate 3", "saddle 4", "the products' complex"]}, "ways_into_side_wells": [{"from": "the reactants' complex", "to": "an adduct", "point": "saddle 6", "what": "Between the two ends of its descents, Si2–O11 forms.", "unstable_mode_per_cm": "97i", "that_mode_mostly_changes": ["Si2–O11"], "free_energy_at_25_C_kJ_per_mol": {"ωB97M-V": 33.5, "PBE0-D3(BJ)": 28.6, "r²SCAN-D4": 25.4, "LC-ωPBE-D3(BJ)": 27.4, "ωB97M-V in C-PCM": 52.5}, "energy_without_thermal_terms_by_ωB97M-V_kJ_per_mol": -53.3, "centre": "Si2", "centre's_charge": 1.69, "centre's_neighbours": [{"atoms": "Si2–N5", "group": "NH(Si), which leaves", "length_ang": 1.688, "bond_order": 0.91, "charge": -1.16, "hydrogen_bonds_accepted": 0}, {"atoms": "Si2–C1", "group": "CH₃", "length_ang": 1.857, "bond_order": 0.83, "charge": -0.92, "angle_from_the_leaving_atom": 108}, {"atoms": "Si2–N3", "group": "NH₃", "length_ang": 1.832, "bond_order": 0.61, "charge": -0.77, "hydrogen_bonds_accepted": 0, "angle_from_the_leaving_atom": 116}, {"atoms": "Si2–N4", "group": "NH₃", "length_ang": 1.837, "bond_order": 0.6, "charge": -0.78, "hydrogen_bonds_accepted": 0, "angle_from_the_leaving_atom": 118}, {"atoms": "Si2–O11", "group": "O(P)", "length_ang": 2.434, "bond_order": 0.16, "charge": -1.06, "hydrogen_bonds_accepted": 1, "angle_from_the_leaving_atom": 84}]}, {"from": "intermediate 3", "to": "an adduct", "point": "saddle 7", "what": "Between the two ends of its descents, Si2–O11 forms.", "unstable_mode_per_cm": "100i", "that_mode_mostly_changes": ["Si2–O11"], "free_energy_at_25_C_kJ_per_mol": {"ωB97M-V": -2.4, "PBE0-D3(BJ)": -4.9, "r²SCAN-D4": -8.5, "LC-ωPBE-D3(BJ)": -12.3, "ωB97M-V in C-PCM": 13.7}, "energy_without_thermal_terms_by_ωB97M-V_kJ_per_mol": -91.8, "centre": "Si2", "centre's_charge": 1.66, "centre's_neighbours": [{"atoms": "Si2–N5", "group": "NH₂(Si), which leaves", "length_ang": 1.97, "bond_order": 0.47, "charge": -0.93, "hydrogen_bonds_accepted": 0}, {"atoms": "Si2–C1", "group": "CH₃", "length_ang": 1.864, "bond_order": 0.82, "charge": -0.9, "angle_from_the_leaving_atom": 99}, {"atoms": "Si2–N3", "group": "NH₃", "length_ang": 1.903, "bond_order": 0.54, "charge": -0.76, "hydrogen_bonds_accepted": 0, "angle_from_the_leaving_atom": 86}, {"atoms": "Si2–N4", "group": "NH₃", "length_ang": 1.947, "bond_order": 0.5, "charge": -0.75, "hydrogen_bonds_accepted": 0, "angle_from_the_leaving_atom": 164}, {"atoms": "Si2–O11", "group": "O(P)", "length_ang": 2.647, "bond_order": 0.12, "charge": -1.06, "hydrogen_bonds_accepted": 1, "angle_from_the_leaving_atom": 82}, {"atoms": "Si2–O15", "group": "OH", "length_ang": 1.669, "bond_order": 0.73, "charge": -0.91, "hydrogen_bonds_accepted": 0, "angle_from_the_leaving_atom": 89}]}], "net_reaction": {"about": "That bond's reaction with the neutral reagent, between separate molecules in the continuum with no explicit water, each at 1 mol/L but for water, which is pure. Against eight measured equilibria, ωB97M-V's net reactions are 28 kJ/mol (109%) too favourable for the four in which HF replaces a borate's OH, and 6 (47%) off on average for the rest.", "smiles": "C[Si](N)(N)N[SiH3] + O >> C[Si](N)(N)O + N[SiH3]", "free_energy_at_25_C_kJ_per_mol": {"ωB97M-V": -41.6, "PBE0-D3(BJ)": -37.9, "r²SCAN-D4": -43.2, "LC-ωPBE-D3(BJ)": -37.4, "CCSD(T)": -39.6, "ωB97M-V in C-PCM": -45.2}, "energy_without_thermal_terms_by_ωB97M-V_kJ_per_mol": -27.0}, "other_saddles_or_held_points": {"about": "These are the structures' own B3LYP-D4 energies, with no thermal terms, above the reactants' complex. None is on the paths above.", "list": [{"between": ["intermediate 3", "an adduct"], "is_a_saddle": true, "energy_kJ_per_mol": -6.1, "changing_bonds_ang": ["N–H 1.31", "O–H 1.21"]}, {"between": ["an adduct", "an adduct"], "is_a_saddle": true, "energy_kJ_per_mol": 6.8, "changing_bonds_ang": ["Si–O 2.55"]}, {"between": ["an adduct", "an adduct"], "is_a_saddle": true, "energy_kJ_per_mol": 10.9, "changing_bonds_ang": ["N–H 1.42", "O–H 1.12"]}, {"between": ["the products' complex", "an adduct"], "is_a_saddle": true, "energy_kJ_per_mol": 12.2, "changing_bonds_ang": ["Si–N 2.64"]}, {"between": ["an adduct", "an adduct"], "is_a_saddle": true, "energy_kJ_per_mol": 54.6, "changing_bonds_ang": ["N–H 2.80"]}, {"between": ["an adduct", "an adduct"], "is_a_saddle": true, "energy_kJ_per_mol": 55.1, "changing_bonds_ang": ["N–H 1.46", "O–H 1.36", "O–H 1.11", "O–H 1.10"]}]}, "starts_in_the_search": 9174, "series": ["Si–NHSiH₃, with NH₂ or CH₃ on the centre, in which what changes is the number of CH₃ groups on the centre", "Si(CH₃)(NH₂)₂–NHSiH₃ with each etchant"], "structures_ang": {"the separate cluster": ["C -0.803 -0.212 -2.099", "Si 0.226 -0.008 -0.558", "N 0.788 1.567 -0.137", "N 1.670 -0.920 -0.812", "N -0.777 -0.439 0.795", "Si -0.579 0.009 2.448", "H -1.707 0.415 -2.049", "H -0.234 0.074 -2.998", "H -1.126 -1.260 -2.221", "H 0.125 2.284 0.151", "H 1.556 1.983 -0.659", "H 1.611 -1.806 -1.311", "H 2.357 -0.991 -0.062", "H -1.529 -1.103 0.607", "H 0.823 -0.178 2.911", "H -0.931 1.430 2.718", "H -1.470 -0.845 3.276"], "the reactants' complex": ["C 3.397 0.339 -1.437", "Si 1.866 0.392 -0.413", "N 0.982 -1.164 -0.817", "N 0.654 1.567 -0.775", "N 2.203 0.464 1.255", "Si 1.306 1.080 2.613", "O -1.121 -2.420 2.499", "O -1.622 -1.252 0.139", "P -2.512 -0.032 0.000", "O -3.757 -0.120 0.980", "O -3.035 0.238 -1.384", "O -1.725 1.244 0.565", "O 0.430 -1.130 -3.593", "O -1.181 1.020 -3.174", "O -3.188 -0.913 3.429", "H 3.962 1.279 -1.334", "H 4.048 -0.493 -1.119", "H 3.148 0.195 -2.500", "H 0.844 -1.257 -1.853", "H 1.498 -1.996 -0.507", "H -0.838 1.387 0.107", "H 0.918 2.537 -0.590", "H 3.103 0.053 1.516", "H 2.263 1.238 3.734", "H 0.216 0.169 3.045", "H 0.702 2.391 2.278", "H -1.251 -1.991 1.610", "H -0.268 -2.087 2.816", "H 0.017 -1.216 -0.397", "H -3.541 -0.394 1.927", "H -1.908 0.745 -2.551", "H -0.162 -0.336 -3.533", "H 1.194 -0.837 -4.112", "H 0.229 1.520 -1.709", "H -1.621 1.440 -3.927", "H -2.857 -0.184 3.976", "H -2.393 -1.476 3.234"], "saddle 1": ["C -0.322 2.761 -1.784", "Si -0.516 1.334 -0.635", "N -2.257 1.408 -0.001", "N 0.300 1.477 0.892", "N -0.543 -0.231 -1.380", "Si 0.316 -0.707 -2.843", "O -2.444 -0.680 1.868", "O 0.289 -2.324 0.304", "P 1.284 -1.888 1.501", "O 0.449 -0.789 2.319", "O 2.489 -1.213 0.884", "O 1.486 -3.083 2.367", "O 3.569 0.929 2.226", "O -2.374 -3.132 0.557", "O 2.089 0.643 -1.096", "H -1.010 2.670 -2.640", "H -0.546 3.698 -1.250", "H 0.706 2.820 -2.168", "H -2.422 0.631 0.696", "H -2.961 1.308 -0.743", "H -0.133 2.143 1.537", "H 1.289 1.715 0.810", "H -2.518 -3.895 1.137", "H 0.802 0.455 -3.617", "H 1.420 -1.653 -2.575", "H -0.695 -1.425 -3.664", "H -1.526 -0.744 2.195", "H -2.573 -1.542 1.407", "H 0.038 -1.556 -0.281", "H 0.397 0.097 1.811", "H -2.470 2.291 0.480", "H 3.168 0.152 1.766", "H 2.880 1.225 2.840", "H -1.481 -0.642 -1.368", "H -1.399 -3.025 0.511", "H 2.339 -0.053 -0.440", "H 2.879 0.826 -1.623"], "intermediate 1": ["C -0.661 2.193 -1.779", "Si -0.660 0.773 -0.573", "N -2.523 1.059 -0.001", "N -0.144 1.059 1.087", "N -1.081 -0.835 -1.162", "Si -0.425 -1.500 -2.647", "O -2.828 -1.060 2.049", "O -0.255 -2.882 0.600", "P 0.854 -2.288 1.598", "O 0.058 -1.204 2.469", "O 1.889 -1.547 0.765", "O 1.318 -3.393 2.482", "O 3.378 0.514 1.757", "O 2.978 2.063 -0.444", "O 1.161 0.258 -0.981", "H -1.418 2.022 -2.562", "H -0.933 3.126 -1.257", "H 0.310 2.344 -2.270", "H -2.791 0.365 0.723", "H -3.192 0.968 -0.772", "H -0.751 1.647 1.660", "H 0.812 1.402 1.193", "H 3.777 2.060 -0.994", "H -0.137 -0.454 -3.658", "H 0.813 -2.275 -2.403", "H -1.459 -2.418 -3.187", "H -1.892 -1.259 2.253", "H -3.162 -1.869 1.632", "H -0.598 -2.178 -0.019", "H -0.022 -0.303 1.971", "H -2.676 1.990 0.402", "H 2.832 -0.264 1.476", "H 2.937 0.857 2.549", "H -2.072 -1.066 -1.076", "H 3.227 1.585 0.390", "H 1.483 -0.479 -0.364", "H 1.854 0.987 -0.907"], "saddle 2": ["C 2.384 -1.933 0.949", "Si 0.705 -1.135 1.017", "N 0.370 -1.850 2.853", "N -0.703 -2.104 0.440", "N 0.467 0.494 1.605", "Si 1.452 1.843 1.061", "O 0.825 -0.389 -0.705", "O -2.105 1.553 0.768", "P -2.548 0.661 -0.511", "O -2.790 -0.774 0.037", "O -1.351 0.639 -1.472", "O -3.797 1.291 -1.053", "O -3.338 3.673 -2.394", "O -0.601 2.942 -2.678", "O 1.910 -1.873 -2.586", "H 2.277 -3.030 0.984", "H 2.950 -1.671 0.044", "H 2.979 -1.632 1.826", "H 1.045 -1.477 3.529", "H 0.461 -2.872 2.896", "H -0.530 -2.497 -0.490", "H -0.975 -2.889 1.037", "H -0.844 2.093 -2.223", "H 0.868 2.518 -0.120", "H 1.495 2.806 2.188", "H 2.834 1.422 0.730", "H -0.050 0.038 -1.070", "H 1.249 -0.933 -1.436", "H -1.258 1.214 1.151", "H -1.781 -1.414 0.256", "H -0.562 -1.628 3.224", "H -2.375 3.569 -2.551", "H -3.568 2.844 -1.911", "H 0.263 0.568 2.603", "H -0.020 3.395 -2.049", "H 1.795 -1.519 -3.483", "H 2.871 -1.943 -2.469"], "intermediate 2": ["C 3.155 -1.271 -0.888", "Si 1.435 -0.950 -0.236", "N 1.160 -2.867 0.279", "N 1.545 0.959 -0.801", "N 1.168 -0.474 1.435", "Si 1.894 0.832 2.348", "O -1.271 0.628 -2.619", "O -2.250 -1.689 -0.051", "P -2.716 -0.353 0.699", "O -1.642 -0.138 1.873", "O -4.040 -0.600 1.333", "O -2.610 0.813 -0.271", "O 0.104 -1.179 -1.221", "O -0.666 2.672 0.005", "O -4.773 2.181 -1.210", "H 3.871 -0.582 -0.412", "H 3.510 -2.298 -0.723", "H 3.183 -1.070 -1.972", "H 1.218 -3.467 -0.550", "H 1.864 -3.214 0.938", "H 2.404 1.428 -0.496", "H 1.568 1.014 -1.824", "H 1.055 -1.278 2.055", "H 3.227 1.192 1.802", "H 2.032 0.371 3.748", "H 1.051 2.052 2.315", "H -1.832 0.741 -1.810", "H -0.881 1.501 -2.777", "H 0.241 -3.051 0.698", "H -0.686 -0.168 1.605", "H -1.411 2.020 -0.021", "H -1.382 -1.585 -0.532", "H -0.243 -0.454 -1.807", "H 0.747 1.557 -0.502", "H -0.563 2.898 0.941", "H -4.019 1.664 -0.836", "H -5.448 2.166 -0.515"], "saddle 3": ["C -3.431 0.413 0.929", "Si -1.684 0.147 0.354", "N -2.132 0.888 -1.465", "N -1.077 -0.614 2.090", "N -0.488 1.516 0.519", "Si -0.075 2.363 2.048", "O 4.331 -2.239 -1.667", "O 0.783 -1.170 -2.076", "P 1.610 0.107 -1.963", "O 0.752 1.289 -2.697", "O 1.636 0.636 -0.501", "O 2.985 0.025 -2.567", "O 1.892 -3.157 -0.488", "O 1.776 -1.193 1.554", "O -1.180 -1.252 -0.344", "H -3.647 -0.036 1.908", "H -4.139 0.000 0.192", "H -3.626 1.496 0.998", "H -2.614 1.794 -1.443", "H -1.308 1.008 -2.070", "H -1.313 -0.105 2.948", "H -0.732 2.253 -0.152", "H 3.577 -2.675 -1.215", "H -1.309 2.575 2.836", "H 0.536 3.649 1.655", "H 0.876 1.518 2.795", "H -1.537 -1.525 2.184", "H 3.923 -1.415 -2.022", "H 1.452 -2.534 -1.115", "H -2.758 0.240 -1.952", "H -0.490 -1.237 -1.073", "H 0.563 1.087 0.019", "H 1.909 -2.638 0.344", "H 1.853 -0.523 0.833", "H 2.512 -1.010 2.155", "H -0.060 -0.815 2.094", "H 0.634 1.136 -3.649"], "intermediate 3": ["C -1.519 -2.595 1.577", "Si -1.160 -0.937 0.826", "N -2.103 -0.520 -0.717", "N -2.608 -0.065 1.835", "N 0.294 -1.627 -0.401", "Si 1.859 -1.976 0.428", "O -0.106 0.152 1.442", "O 0.954 1.942 -0.058", "P 0.357 2.013 -1.479", "O 0.877 3.178 -2.282", "O 0.801 0.622 -2.219", "O -1.172 1.887 -1.436", "O -2.591 2.639 0.732", "O 3.482 0.407 -2.303", "O 3.626 1.901 -0.016", "H -0.896 -3.416 1.198", "H -2.575 -2.847 1.385", "H -1.393 -2.537 2.670", "H -3.118 -0.450 -0.587", "H -1.773 0.440 -1.077", "H -2.379 -0.061 2.834", "H -2.697 0.932 1.550", "H 0.480 -0.914 -1.137", "H 1.559 -2.522 1.766", "H 2.618 -0.718 0.507", "H 2.580 -2.979 -0.387", "H -3.533 -0.500 1.751", "H 3.892 1.337 0.725", "H 0.353 0.851 0.852", "H -1.961 -1.183 -1.488", "H -2.020 2.449 -0.060", "H -0.035 -2.459 -0.907", "H -2.062 3.233 1.284", "H 1.791 0.543 -2.317", "H 3.890 0.897 -3.033", "H 2.627 1.937 0.031", "H 3.661 0.949 -1.492"], "saddle 4": ["C -1.594 -2.494 1.728", "Si -1.408 -0.789 1.087", "N -2.073 -0.559 -0.594", "N -2.769 0.154 1.936", "N 0.550 -1.845 -0.672", "Si 2.004 -2.159 0.234", "O -0.147 0.116 1.450", "O 0.920 1.794 -0.045", "P 0.324 1.995 -1.459", "O 0.786 3.279 -2.097", "O 0.831 0.736 -2.354", "O -1.199 1.799 -1.430", "O -2.686 2.651 0.651", "O 3.517 0.544 -2.362", "O 3.597 1.799 0.064", "H -0.903 -3.204 1.257", "H -2.628 -2.832 1.553", "H -1.415 -2.490 2.816", "H -3.101 -0.540 -0.626", "H -1.729 0.386 -1.007", "H -2.584 0.245 2.944", "H -2.819 1.133 1.548", "H 0.642 -1.079 -1.350", "H 1.660 -2.940 1.448", "H 2.609 -0.868 0.620", "H 3.017 -2.943 -0.526", "H -3.705 -0.264 1.849", "H 3.851 1.157 0.743", "H 0.312 0.814 0.806", "H -1.772 -1.296 -1.240", "H -2.096 2.448 -0.125", "H 0.163 -2.658 -1.157", "H -2.203 3.311 1.171", "H 1.825 0.679 -2.418", "H 3.949 1.097 -3.030", "H 2.599 1.816 0.087", "H 3.675 1.006 -1.498"], "the products' complex": ["C -2.154 -1.579 0.739", "Si -0.431 -1.253 0.086", "N 0.324 -2.440 1.547", "N -1.037 -0.042 -1.309", "N -2.453 2.114 0.231", "Si -1.667 2.478 1.739", "O 0.273 -2.314 -0.973", "O 1.247 0.972 -2.850", "P 2.400 1.449 -2.004", "O 3.256 2.564 -2.507", "O 3.282 0.112 -1.749", "O 1.878 1.868 -0.552", "O 1.543 0.023 3.166", "O 0.882 -1.604 -3.533", "O 0.468 0.025 0.684", "H -2.950 -1.174 0.098", "H -2.326 -2.662 0.854", "H -2.261 -1.124 1.737", "H 0.070 -2.142 2.493", "H -0.014 -3.401 1.440", "H -1.688 -0.485 -1.963", "H 1.311 1.172 -0.100", "H -3.379 1.686 0.303", "H -0.295 2.953 1.453", "H -2.351 3.539 2.536", "H -1.644 1.248 2.562", "H -1.539 0.748 -0.856", "H 0.400 -2.061 -1.921", "H 1.064 -0.642 -3.367", "H 1.347 -2.487 1.514", "H -0.270 0.364 -1.872", "H 1.671 0.940 3.457", "H 2.428 -0.372 3.202", "H -2.510 2.882 -0.440", "H 0.151 -1.617 -4.169", "H 4.105 0.279 -1.260", "H 0.869 -0.018 1.586"], "saddle 5": ["C -0.790 2.555 -2.078", "Si -1.046 1.247 -0.826", "N -2.506 1.738 0.197", "N 0.162 1.361 0.528", "N -1.495 -0.309 -1.302", "Si -1.202 -1.172 -2.790", "O -2.589 -0.399 2.000", "O -0.195 -3.124 0.914", "P 0.878 -2.008 1.445", "O 0.046 -0.824 1.971", "O 1.735 -1.583 0.251", "O 1.642 -2.738 2.526", "O 3.705 0.170 0.891", "O 3.916 -1.383 3.285", "O 1.294 0.150 -1.757", "H -1.700 2.665 -2.688", "H -0.592 3.514 -1.571", "H 0.056 2.323 -2.737", "H -2.672 1.003 0.938", "H -3.364 1.791 -0.367", "H 0.010 2.166 1.149", "H 1.117 1.441 0.162", "H 3.106 -1.909 3.069", "H -0.830 -0.207 -3.845", "H -0.163 -2.220 -2.660", "H -2.473 -1.846 -3.163", "H -1.633 -0.679 2.028", "H -3.070 -1.158 1.637", "H -0.833 -2.763 0.279", "H 0.148 0.463 1.153", "H -2.411 2.645 0.673", "H 2.967 -0.446 0.640", "H 3.268 1.012 1.088", "H -2.070 -0.820 -0.626", "H 3.974 -0.764 2.527", "H 1.486 -0.528 -1.054", "H 2.122 0.635 -1.887"], "saddle 6": ["C 2.545 1.454 1.437", "Si 1.063 0.539 0.791", "N 1.573 0.180 -0.931", "N 1.128 -0.975 1.827", "N -0.274 1.556 0.959", "Si -0.388 3.101 1.750", "O -0.497 0.828 -2.760", "O -2.883 -1.221 0.950", "P -2.076 -1.051 -0.325", "O -2.422 0.474 -0.815", "O -0.560 -1.053 -0.077", "O -2.460 -2.000 -1.451", "O -1.326 -1.133 3.101", "O 1.041 -2.634 -1.507", "O -0.829 -1.751 -3.529", "H 2.709 2.391 0.883", "H 3.451 0.835 1.331", "H 2.431 1.699 2.506", "H 0.852 0.520 -1.613", "H 2.464 0.632 -1.169", "H 0.213 -1.086 2.353", "H 1.233 -1.837 1.280", "H -0.597 -0.049 -3.213", "H -1.816 3.494 1.712", "H 0.423 4.145 1.075", "H 0.071 3.018 3.159", "H 1.889 -0.948 2.516", "H -0.443 1.495 -3.461", "H -1.949 -1.186 2.315", "H 1.666 -0.835 -1.145", "H -1.500 -1.899 -2.795", "H -1.141 1.269 0.493", "H -1.474 -1.947 3.603", "H 0.354 -2.209 -0.927", "H 0.646 -2.537 -2.394", "H -1.848 0.731 -1.578", "H -1.268 -2.010 -4.352"], "saddle 7": ["C 1.296 2.580 -0.759", "Si 0.404 0.958 -0.546", "N 1.323 0.190 0.932", "N -0.909 1.601 0.739", "N 1.566 -0.177 -1.661", "Si 1.180 -0.117 -3.428", "O -1.360 -0.701 3.602", "O -2.732 -0.696 1.312", "P -2.176 -1.420 0.093", "O -2.645 -2.968 0.301", "O -0.642 -1.392 0.081", "O -2.729 -0.915 -1.232", "O 1.051 -3.042 -1.056", "O 0.410 1.352 3.413", "O -0.770 0.859 -1.728", "H 0.603 3.341 -1.151", "H 2.150 2.516 -1.451", "H 1.677 2.943 0.209", "H 1.155 0.675 1.837", "H 0.973 -0.769 1.053", "H -0.505 2.009 1.591", "H 2.554 0.063 -1.510", "H -2.018 -0.636 4.308", "H -0.002 -0.953 -3.691", "H 1.035 1.286 -3.855", "H 2.361 -0.711 -4.101", "H -1.579 0.875 1.055", "H -1.887 -0.723 2.752", "H 0.673 -3.426 -1.861", "H 2.338 0.148 0.796", "H -1.524 0.214 -1.632", "H 1.494 -1.176 -1.382", "H 0.304 -2.536 -0.628", "H -0.232 0.613 3.583", "H 1.024 1.347 4.161", "H -1.471 2.331 0.292", "H -2.388 -3.543 -0.439"]}, "run_times": ["search by a learned potential (OrbMol-v2) plus a model of solvation (37 atoms): 1,212 s on 32 vCPUs (AMD EPYC).", "convergence of saddles, with the descents to their ends, by B3LYP-D4 in C-PCM water, in PySCF, 16 runs (37 atoms): 584 to 1,479 s each on 16 vCPUs (AMD EPYC, Intel Xeon).", "relaxation of the lowest candidates by B3LYP-D4 in C-PCM water, in PySCF, 7 runs (37 atoms): 125 to 1,490 s each on 16 vCPUs (AMD EPYC, Intel Xeon).", "vibrations by B3LYP-D4 in C-PCM water, in PySCF, 12 runs (37 atoms): 1,213 to 2,198 s each on 32 vCPUs (AMD EPYC, Intel Xeon).", "def2-TZVPD single points in PySCF, in four functionals in SMD water, and in ωB97M-V also in C-PCM and a vacuum, 12 runs (37 atoms): 1,258 to 2,070 s each on 8 vCPUs (AMD EPYC, Intel Xeon).", "search by a learned potential (OrbMol-v2) plus a model of solvation, 5 runs (13 to 20 atoms): 48 to 636 s each on 16 vCPUs (AMD EPYC, Intel Xeon).", "relaxation of the lowest candidates by B3LYP-D4 in C-PCM water, in PySCF, 5 runs (3 to 17 atoms): 17 to 327 s each on 4 vCPUs (AMD EPYC).", "vibrations by B3LYP-D4 in C-PCM water, in PySCF, 3 runs (17 to 20 atoms): 150 to 352 s each on 16 vCPUs (AMD EPYC, Intel Xeon).", "relaxation of the lowest candidates by B3LYP-D4 in C-PCM water, in PySCF, 2 runs (20 atoms): 146 to 182 s each on 8 vCPUs (AMD EPYC).", "def2-TZVPD single points in PySCF, in four functionals in SMD water, and in ωB97M-V also in C-PCM and a vacuum, 7 runs (3 to 20 atoms): 18 to 464 s each on 4 vCPUs (AMD EPYC, Intel Xeon).", "search by a learned potential (OrbMol-v2) plus a model of solvation, 2 runs (3 to 7 atoms): 10 to 22 s each on 4 vCPUs (AMD EPYC).", "vibrations by B3LYP-D4 in C-PCM water, in PySCF, 4 runs (3 to 13 atoms): 7 to 235 s each on 4 vCPUs (AMD EPYC)."]}